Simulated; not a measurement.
{"formula": "Y4ScSe4", "space_group": "I4/m", "property": "plasma frequency and Fermi velocity", "method": {"name": "r²SCAN", "program": "The DFT code and BoltzTraP2 26.3.1", "known_error": "In our tests on 28 metals, its plasma frequencies missed the measured ones by 13% in the median and were mostly too high, most of all in the magnets Fe and FeSn, at 1.7 and 2.6 times the measured."}, "notes": ["BoltzTraP2 interpolated the bands from 2646 irreducible k-points. The sums over the Fermi surface are at 300 K, without spin–orbit coupling, averaged over magnetic domains. The plasma frequency is Drude's, unscreened. All electrons are taken to have one mean free path λ, which isn't calculated. Correlations that make electrons heavier are left out.", "These are the figures of the magnetic order that is given, and can change much with that order."], "caution": "The crystal's structure or ground state is in some doubt; see the notes after the results.", "values": {"plasma_frequency_eV": 2.89, "rms_fermi_velocity_1e5_m_per_s": 3.72, "resistivity_times_mean_free_path_1e-16_ohm_m2": 24.0, "lowest_plasma_frequency_eV": 2.85, "highest_plasma_frequency_eV": 2.91, "resistivity_times_mean_free_path_along_best_axis_1e-16_ohm_m2": 23.0, "resistivity_times_mean_free_path_along_worst_axis_1e-16_ohm_m2": 24.5}, "structure": {"cell": {"a": 8.813, "c": 5.739}, "sites": [["Y", "8h", 0.2127, 0.4048, 0], ["Sc", "2a", 0, 0, 0], ["Se", "8h", 0.0919, 0.7048, 0]], "relaxed_in": "r²SCAN", "starting_structure": "a calculated one from the Alexandria database"}, "ground_state": {"method": "r²SCAN", "program": "dft", "energy_above_hull_meV_per_atom": 78, "magnetic_order": "antiferromagnetic"}, "notes_on_the_results": {"notes": ["The plasma frequency is 2.91 eV in the ab plane and 2.85 along c, with a root mean square of 2.89. On their own k-mesh, these sums have 0.57 states per eV and atom at the Fermi level.", "The resistivity times λ is 24.5 × 10⁻¹⁶ Ω m² in the ab plane and 23.0 along c, with a harmonic mean of 24.0.", "The remaining notes are on the crystal's structure and ground state.", "DFT often gives a metal weak moments that the real one lacks, so this one's may not be real."]}, "run_times": {"this_property": ["r²SCAN single point with band energies, 13 runs (18 atoms, 192 k-points, spin-polarised): from 65 s (bands at 50 k-points) to 3.1 min (bands at 662 k-points) on 16 vCPUs (AMD EPYC), summing to 30 min.", "BoltzTraP2, band interpolation and Boltzmann transport, 5 runs (18 atoms): from 4 s (20 bands, 50 irreducible k-points) to 33 s (20 bands, 2,646 irreducible k-points) on 4 vCPUs (Intel Xeon), summing to 53 s.", "Together these used 8.1 vCPU-hours."]}}